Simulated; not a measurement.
{"formula": "Zr2Ni3As3", "space_group": "Pnma", "property": "Bader charges", "method": {"name": "r²SCAN, with Bader's analysis of the density", "program": "our DFT code", "known_error": "In our tests on over 100 crystals, our DFT code's and VASP's mean charges of an element differed by 0.01 e in the median, and by about 0.3 e at most, in perchlorates, where our DFT code's match a calculation with all the electrons."}, "notes": ["Sites are numbered by element in the order of the structure's list, and are given only where an element's atoms differ by 0.05 e or more.", "A Bader charge is not an oxidation state: in a salt it's usually smaller, and in an alloy it also counts how the atoms share the space.", "Our own script averages the atoms' charges, and gives any maximum of the density on a bond between two like atoms of a non-metal or metalloid to those atoms.", "Electrons between the atoms, as in an electride, count as an atom's unless the density has a maximum there."], "structure": {"cell": {"a": 12.681, "b": 3.744, "c": 10.351}, "sites": [["Zr", "4c", 0.0047, 0.25, 0.1667], ["Zr", "4c", 0.2905, 0.25, 0.0721], ["Ni", "4c", 0.0152, 0.25, 0.5975], ["Ni", "4c", 0.2822, 0.25, 0.362], ["Ni", "4c", 0.3351, 0.25, 0.7767], ["As", "4c", 0.1016, 0.25, 0.3997], ["As", "4c", 0.145, 0.25, 0.7611], ["As", "4c", 0.3731, 0.25, 0.554]], "relaxed_in": "r²SCAN", "starting_structure": "a calculated one from the Materials Cloud three-dimensional crystals database, as copied in the data set Massive Atomic Diversity"}, "values": {"mean_charges_e": {"Zr": 1.68, "Ni": -0.12, "As": -1.0}, "charges_of_unlike_sites_e": {"Ni1": -0.08, "Ni2": -0.2, "Ni3": -0.09, "As1": -0.78, "As2": -0.97, "As3": -1.24}, "mean_basin_volumes_Å3": {"Zr": 14.0, "Ni": 12.1, "As": 19.5}}, "ground_state": {"method": "r²SCAN", "program": "our DFT code", "energy_above_hull_meV_per_atom": 0, "magnetic_order": "none"}, "run_times": {"this_property": ["Our DFT code, r²SCAN single point with Bader charges (32 atoms, 180 k-points): 70 s on 16 vCPUs (AMD EPYC)."]}}